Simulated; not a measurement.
{"formula": "GdRh2", "space_group": "Fd-3m", "property": "cell", "units": {"volume": "Å³ per atom", "a": "Å"}, "notes": ["A calculated cell leaves out zero-point and thermal expansion, unless its method names them.", "The starting structure is a calculated one from the Materials Project, with 6 atoms in the primitive cell.", "Each ground state has the lowest of a few collinear magnetic orders, which needn't be the real crystal's.", "A method without structure_from relaxed the crystal itself. Its time sums all of its runs on this crystal, with any search of magnetic orders. A method with structure_from starts from that ground state, whose runs its time leaves out, and so does one with relaxed_again_from, which then relaxes the crystal by its own method. Runs on elements and free atoms, which many crystals share, are mostly left out too. Machines differ, so like runs' times can differ severalfold. K-points are counted before symmetry."], "calculated": {"learned potentials": [{"method": "MACE-MPA-0 (a learned potential that was trained on PBE), at its own relaxed structure and not DFT's", "program": "UPET 0.3.1; MACE 0.3.16; ASE 3.30", "calculation": "a look by learned potentials", "values": {"volume": 18.37}, "vCPU_hours": 0.26, "longest_run": "The learned potentials MACE-MPA-0, PET-OMat and PET-OMATPES, relaxation in each (24 atoms): 37 s on 4 vCPUs (AMD EPYC)", "time_is_shared_with": ["PET-OMATPES", "PET-OMat"]}, {"method": "PET-OMat (a learned potential that was trained on PBE), at its own relaxed structure and not DFT's", "program": "UPET 0.3.1; MACE 0.3.16; ASE 3.30", "calculation": "a look by learned potentials", "values": {"volume": 18.1}, "vCPU_hours": 0.26, "longest_run": "The learned potentials MACE-MPA-0, PET-OMat and PET-OMATPES, relaxation in each (24 atoms): 37 s on 4 vCPUs (AMD EPYC)", "time_is_shared_with": ["PET-OMATPES", "MACE-MPA-0"]}, {"method": "PET-OMATPES (a learned potential that was trained on r²SCAN), at its own relaxed structure and not DFT's", "program": "UPET 0.3.1; MACE 0.3.16; ASE 3.30", "calculation": "a look by learned potentials", "values": {"volume": 17.79}, "vCPU_hours": 0.26, "longest_run": "The learned potentials MACE-MPA-0, PET-OMat and PET-OMATPES, relaxation in each (24 atoms): 37 s on 4 vCPUs (AMD EPYC)", "time_is_shared_with": ["PET-OMat", "MACE-MPA-0"]}], "the local density approximation": [{"method": "LDA", "program": "our DFT code", "values": {"volume": 16.84, "a": 7.394}, "magnetic_order": "ferromagnetic, undecided", "vCPU_hours": 0.26, "longest_run": "Our DFT code, LDA single point (12 atoms, 256 k-points, spin-polarised, light settings): 40 s on 4 vCPUs (Intel Xeon)"}], "GGAs": [{"method": "AM05", "program": "VASP 6.6.1", "values": {"volume": 17.26, "a": 7.454}, "magnetic_order": "ferromagnetic, undecided"}, {"method": "BLYP", "program": "our DFT code", "values": {"volume": 19.01, "a": 7.699}, "magnetic_order": "ferromagnetic, undecided", "vCPU_hours": 0.29, "longest_run": "Our DFT code, BLYP single point (12 atoms, 216 k-points, spin-polarised, light settings): 56 s on 4 vCPUs (Intel Xeon)"}, {"method": "PBE", "program": "VASP 6.6.1", "values": {"volume": 18.11, "a": 7.575}, "magnetic_order": "ferromagnetic, undecided"}, {"method": "PBE", "program": "our DFT code", "values": {"volume": 18.1, "a": 7.573}, "magnetic_order": "ferromagnetic", "vCPU_hours": 0.28, "longest_run": "Our DFT code, PBE single point (12 atoms, 256 k-points, spin-polarised, light settings): 42 s on 4 vCPUs (Intel Xeon)"}, {"method": "PBEsol", "program": "our DFT code", "values": {"volume": 17.3, "a": 7.46}, "magnetic_order": "ferromagnetic", "vCPU_hours": 0.22, "longest_run": "Our DFT code, PBEsol single point (12 atoms, 256 k-points, spin-polarised, light settings): 43 s on 4 vCPUs (Intel Xeon)"}, {"method": "PBEsol", "program": "VASP 6.6.1", "values": {"volume": 17.3, "a": 7.46}, "magnetic_order": "ferromagnetic, undecided"}, {"method": "revPBE", "program": "our DFT code", "values": {"volume": 18.41, "a": 7.616}, "magnetic_order": "ferromagnetic", "vCPU_hours": 0.26, "longest_run": "Our DFT code, revPBE single point with band energies (6 atoms, 1,024 k-points, bands at 72 k-points, spin-polarised): 31 s on 4 vCPUs (Intel Xeon)"}, {"method": "RPBE", "program": "our DFT code", "values": {"volume": 18.54, "a": 7.634}, "magnetic_order": "ferromagnetic", "vCPU_hours": 0.29, "longest_run": "Our DFT code, RPBE single point (12 atoms, 216 k-points, spin-polarised, light settings): 54 s on 4 vCPUs (Intel Xeon)"}], "GGAs with dispersion forces": [{"method": "BEEF-vdW", "program": "VASP 6.6.1", "values": {"volume": 18.46, "a": 7.623}, "magnetic_order": "ferromagnetic, undecided"}, {"method": "optB86b-vdW", "program": "VASP 6.6.1", "values": {"volume": 17.66, "a": 7.511}, "magnetic_order": "ferromagnetic, undecided"}, {"method": "optB88-vdW", "program": "VASP 6.6.1", "values": {"volume": 18.01, "a": 7.56}, "magnetic_order": "ferromagnetic, undecided"}, {"method": "PBE+D3", "program": "our DFT code", "values": {"volume": 17.45, "a": 7.482}, "magnetic_order": "ferromagnetic", "vCPU_hours": 0.29, "longest_run": "Our DFT code, PBE+D3 single point (12 atoms, 216 k-points, spin-polarised, light settings): 55 s on 4 vCPUs (Intel Xeon)"}, {"method": "rev-vdW-DF2", "program": "VASP 6.6.1", "values": {"volume": 17.72, "a": 7.52}, "magnetic_order": "ferromagnetic, undecided"}, {"method": "revPBE+D3", "program": "our DFT code", "values": {"volume": 17.19, "a": 7.445}, "magnetic_order": "ferromagnetic", "vCPU_hours": 0.22, "longest_run": "Our DFT code, revPBE+D3 single point with band energies (6 atoms, 1,024 k-points, bands at 83 k-points, spin-polarised): 37 s on 4 vCPUs (Intel Xeon)"}, {"method": "rVV10", "program": "VASP 6.6.1", "values": {"volume": 18.51, "a": 7.63}, "magnetic_order": "ferromagnetic, undecided"}, {"method": "vdW-DF-cx", "program": "VASP 6.6.1", "values": {"volume": 17.4, "a": 7.475}, "magnetic_order": "ferromagnetic, undecided"}, {"method": "vdW-DF2", "program": "VASP 6.6.1", "values": {"volume": 19.65, "a": 7.784}, "magnetic_order": "ferromagnetic, undecided"}, {"method": "vdW-DF3-opt2", "program": "VASP 6.6.1", "values": {"volume": 17.65, "a": 7.511}, "magnetic_order": "ferromagnetic, undecided"}], "meta-GGAs": [{"method": "LAK", "program": "VASP 6.6.1", "values": {"volume": 18.74, "a": 7.662}, "magnetic_order": "ferromagnetic"}, {"method": "r²SCAN", "program": "our DFT code", "values": {"volume": 17.74, "a": 7.523}, "magnetic_order": "ferromagnetic", "vCPU_hours": 0.41, "longest_run": "Our DFT code, r²SCAN single point (24 atoms, 108 k-points, spin-polarised, light settings): 27 s on 16 vCPUs (AMD EPYC)"}, {"method": "r²SCAN", "program": "VASP 6.6.1", "values": {"volume": 17.74, "a": 7.523}, "magnetic_order": "ferromagnetic"}, {"method": "r²SCAN", "program": "ABINIT 10.8.3", "values": {"volume": 17.83, "a": 7.536}, "magnetic_order": "ferromagnetic"}, {"method": "r²SCAN+D3", "program": "our DFT code", "values": {"volume": 17.46, "a": 7.483}, "magnetic_order": "ferromagnetic", "vCPU_hours": 0.52, "longest_run": "Our DFT code, r²SCAN+D3 single point with band energies (6 atoms, 1,024 k-points, bands at 83 k-points, spin-polarised): 39 s on 4 vCPUs (Intel Xeon)"}, {"method": "r²SCAN+D4", "program": "our DFT code", "values": {"volume": 17.56, "a": 7.497}, "magnetic_order": "ferromagnetic", "vCPU_hours": 0.44, "longest_run": "Our DFT code, r²SCAN+D4 single point (12 atoms, 256 k-points, spin-polarised, light settings): 48 s on 4 vCPUs (Intel Xeon)"}, {"method": "r²SCAN+rVV10", "program": "our DFT code", "values": {"volume": 17.52, "a": 7.492}, "magnetic_order": "ferromagnetic", "vCPU_hours": 0.41, "longest_run": "Our DFT code, r²SCAN+rVV10 single point (24 atoms, 108 k-points, spin-polarised, light settings): 24 s on 16 vCPUs (AMD EPYC)"}], "hybrid functionals": [{"method": "B3LYP", "program": "our DFT code", "values": {"volume": 18.43, "a": 7.619}, "magnetic_order": "ferromagnetic, undecided", "vCPU_hours": 9.2, "longest_run": "Our DFT code, B3LYP relaxation (12 atoms, 64 k-points, spin-polarised, 5 steps): 20 min on 16 vCPUs (Intel Xeon)"}, {"method": "HSE06", "program": "our DFT code", "values": {"volume": 17.63, "a": 7.508}, "magnetic_order": "ferromagnetic, undecided", "vCPU_hours": 4.5, "longest_run": "Our DFT code, HSE06 relaxation (12 atoms, 64 k-points, spin-polarised, 4 steps): 6.3 min on 16 vCPUs (AMD EPYC)"}, {"method": "HSE06+D3", "program": "our DFT code", "values": {"volume": 16.81, "a": 7.388}, "magnetic_order": "ferromagnetic, undecided", "vCPU_hours": 5.1, "longest_run": "Our DFT code, HSE06+D3 relaxation (12 atoms, 64 k-points, spin-polarised, 5 steps): 7.2 min on 16 vCPUs (AMD EPYC)"}, {"method": "HSEsol", "program": "our DFT code", "values": {"volume": 17.14, "a": 7.438}, "magnetic_order": "ferromagnetic, undecided", "vCPU_hours": 7.7, "longest_run": "Our DFT code, HSEsol relaxation (12 atoms, 64 k-points, spin-polarised, 5 steps): 15 min on 16 vCPUs (Intel Xeon)"}, {"method": "PBE0", "program": "our DFT code", "values": {"volume": 17.65, "a": 7.51}, "magnetic_order": "ferromagnetic, undecided", "vCPU_hours": 7.5, "longest_run": "Our DFT code, PBE0 relaxation (12 atoms, 64 k-points, spin-polarised, 4 steps): 12 min on 16 vCPUs (Intel Xeon)"}, {"method": "r²SCAN0", "program": "our DFT code", "values": {"volume": 17.49, "a": 7.488}, "magnetic_order": "ferromagnetic, undecided", "vCPU_hours": 11, "longest_run": "Our DFT code, r²SCAN0 relaxation (12 atoms, 64 k-points, spin-polarised, 5 steps): 24 min on 16 vCPUs (Intel Xeon)"}, {"method": "r²SCANh", "program": "our DFT code", "values": {"volume": 17.64, "a": 7.509}, "magnetic_order": "ferromagnetic, undecided", "vCPU_hours": 5.0, "longest_run": "Our DFT code, r²SCANh relaxation (12 atoms, 64 k-points, spin-polarised, 4 steps): 5.9 min on 16 vCPUs (AMD EPYC)"}]}, "without_a_value": [{"methods": ["SCAN in VASP"], "why": "Our set-up doesn't run it."}, {"methods": ["revTPSS in VASP"], "why": "Our set-up doesn't run it."}, {"methods": ["MS2 in VASP"], "why": "Our set-up doesn't run it."}, {"methods": ["r²SCAN-L in VASP"], "why": "Our set-up doesn't run it."}, {"methods": ["OFR2 in VASP"], "why": "Our set-up doesn't run it."}]}